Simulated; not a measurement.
{"formula": "C13H17BO3", "space_group": "P-1", "property": "band gap", "method": {"name": "HSE06, without phonons or spin–orbit coupling, but for the values that name the coupling", "program": "dft", "known_error": "In our tests on crystals of molecules or rare-gas atoms, HSE06's gap was 2 to 4.6 eV narrower than our G₀W₀'s and 3.8 narrower than one measured band gap, though 0.3 above one edge of absorption."}, "notes": ["Coordinates of k are in the reciprocal axes of the conventional cell."], "structure": {"cell": {"a": 6.433, "b": 9.606, "c": 10.249, "alpha": 104.66, "beta": 95.54, "gamma": 90.3}, "sites": [["C", "2i", 0.0052, 0.1675, 0.469], ["C", "2i", 0.0134, 0.5316, 0.7038], ["C", "2i", 0.0598, 0.3575, 0.3499], ["C", "2i", 0.0754, 0.7187, 0.5925], ["C", "2i", 0.256, 0.0497, 0.8477], ["C", "2i", 0.2241, 0.4948, 0.701], ["C", "2i", 0.2861, 0.6842, 0.5899], ["C", "2i", 0.313, 0.2724, 0.0371], ["C", "2i", 0.3312, 0.2059, 0.8875], ["C", "2i", 0.2725, 0.73, 0.0434], ["C", "2i", 0.3581, 0.5725, 0.6435], ["C", "2i", 0.3821, 0.8886, 0.2725], ["C", "2i", 0.4472, 0.7682, 0.1576], ["H", "2i", 0.0922, 0.5274, 0.2515], ["H", "2i", 0.1144, 0.8955, 0.4976], ["H", "2i", 0.1003, 0.041, 0.8796], ["H", "2i", 0.1524, 0.2589, 0.0584], ["H", "2i", 0.2214, 0.3265, 0.3488], ["H", "2i", 0.1304, 0.7055, 0.0843], ["H", "2i", 0.2484, 0.0056, 0.7385], ["H", "2i", 0.2344, 0.8559, 0.3016], ["H", "2i", 0.3613, 0.9849, 0.8965], ["H", "2i", 0.2424, 0.8199, -0.0024], ["H", "2i", 0.3538, 0.3873, 0.066], ["H", "2i", 0.3085, 0.6369, 0.9641], ["H", "2i", 0.3907, 0.7435, 0.5445], ["H", "2i", 0.4149, 0.2202, 0.1008], ["H", "2i", 0.3568, 0.9881, 0.2411], ["H", "2i", 0.5201, 0.5425, 0.6407], ["H", "2i", 0.502, 0.0897, 0.6391], ["B", "2i", 0.313, 0.3751, 0.7659], ["O", "2i", 0.1898, 0.141, 0.4842], ["O", "2i", 0.1922, 0.284, 0.8118], ["O", "2i", 0.4772, 0.642, 0.2114]], "relaxed_in": "r²SCAN+rVV10", "starting_structure": "a measured one from the Crystallography Open Database"}, "values": {"band_gap_eV": 4.21, "gap_type": "indirect, but nearly direct", "valence_top_at": "Γ", "conduction_bottom_at": "zone-boundary point k = (0, 0.5, 0)", "least_direct_gap_eV": 4.22, "least_direct_gap_at": "Γ", "band_gap_with_spin_orbit_eV": 4.21}, "ground_state": {"method": "r²SCAN+rVV10", "program": "dft", "energy_above_hull_meV_per_atom": 165, "band_gap_eV": 2.94, "magnetic_order": "none"}, "notes_on_the_results": {"notes": ["Spin–orbit coupling doesn't change the gap in r²SCAN on this structure, and so is taken not to change HSE06's.", "The remaining notes are on the crystal's structure and ground state.", "Its volume ends 8% smaller than in the measured structure from which it began. The calculation leaves out thermal and zero-point expansion."]}, "run_times": {"this_property": ["HSE06 single point (68 atoms, 16 k-points): 22 s on 32 vCPUs (AMD EPYC).", "r²SCAN single point, 2 runs (68 atoms): 9 s (16 k-points) and 20 s (72 k-points) on 16 vCPUs (AMD EPYC).", "r²SCAN single point with band energies, 2 runs (68 atoms, 16 k-points): 16 s (bands at 38 k-points) and 29 s (bands at 82 k-points) on 16 vCPUs.", "r²SCAN+SOC single point with band energies (68 atoms, 16 k-points, with a search for the band edges over many further k-points): 21 s on 16 vCPUs (AMD EPYC).", "Together these used 37 vCPU-minutes.", "Of these, the runs added for a study of the band edges with spin–orbit coupling (methods run: r²SCAN, r²SCAN+SOC) used 25 vCPU-minutes.", "A calculation may also rest on runs that weren't added for it."]}}